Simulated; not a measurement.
{"fragment": "N2H4", "formula": "H4N2", "covered_by": "acac*, 4 in the cell, or 2.5 a nm²", "abbreviations": {"acac": "acetylacetonate, C5H7O2"}, "face": "Ru(0001)", "about": "Part of a network of reactions for the thermal atomic layer deposition of Ru on itself. The slab was cut from the crystal at rev-vdW-DF2's lattice (a = 2.711, c = 4.276 Å), and is 6.4 Å thick, with its lowest 50% of atoms held. In rev-vdW-DF2's tests of this slab with Cl, CO and an adatom, a finer k-mesh than the energies' moved an energy of adsorption by up to 0.01 eV (0.5%), a wider cell (where the site was the same) by 0.01 eV (0.6%), and more held layers by 0.07 eV (3.3%), where the percentages are of those energies' mean size.", "method": "Plane-wave PAW DFT in our DFT code. rev-vdW-DF2 made the structures and vibrations, from starts that learned potentials proposed, and r²SCAN+rVV10, optB88-vdW and RPBE are single points on those structures. optB88-vdW is close kin to rev-vdW-DF2, so their agreement shows little. RPBE has no dispersion, so it binds large fragments too weakly, to the slab and to each other. A star marks what is adsorbed. Energies are electronic, with no zero-point energy unless they say so. PET-MAD ran with D3 dispersion. The slab is Ru100, with its lowest 50 atoms held, in a cell of 1.59 nm² by 25 Å, with a dipole correction. Its k-mesh is 2×2 shifted for structures and 3×3 shifted for energies, which are extrapolated from a Gaussian smearing of 0.2 eV. Each energy had a search for lower electronic states. rev-vdW-DF2's also tested for a magnet, and the other methods have spin only where it found one. In a bond or a structure the slab's atoms are marked (s) and the layer's (l), and z is from the slab's highest atom under the layer alone. Atoms count as bonded within 1.22 times the sum of their covalent radii plus 0.1 Å, and hollows of different stacking aren't told apart. Wavenumbers are with the slab held still, so by the reduced mass the stretch of a bond to one of its atoms is too low, by up to about half where that atom is much the lighter. The layer is held still too, so the stretch of a heavy atom's bond to one of its light atoms can be several times too low. The layer's copies are spectators, and whatever the equation names is added to them. Every structure has that same count, which stay whole on the slab but are arranged anew, and its energy is taken against the layer alone, as its own search arranged it, which needn't be the lowest way. What is added can squeeze the spectators into the rest of a small cell, which can cost more than on a wide face at this coverage. Only a metal atom that is added, bare or in a complex, may bond to spectators, and not if one of its ligands is their like. Any other bond to one counts as another species, and so as another step. Whether such a layer would form, or last at a process's temperature, isn't tested here.", "the_layer_alone_in_rev-vdW-DF2": {"copies_by_their_bonds": {"C to 1 Ru (×2); O to 1 Ru (×2)": 2, "C to 1 Ru (×3); O to 1 Ru; O to 2 Ru": 1, "C to 1 Ru; H to 1 Ru (×2); O to 1 Ru (×2)": 1}}, "known_errors": ["Against 9 binding energies of H, O and small molecules on Ru, Rh and Ir, derived from measurements, the mean absolute error was 0.33 eV (29% of the mean size) in rev-vdW-DF2, 0.49 (43%) in r²SCAN+rVV10, 0.33 (29%) in optB88-vdW and 0.29 (25%) in RPBE. In rev-vdW-DF2, all of them were too strong. RPBE's error is mostly that of NH₃ and two alkanes, which it binds too weakly or not at all. In rev-vdW-DF2, 7 differences between them of over 0.2 eV (0.61 on average) were 25% off, and 100% had the right sign. So rev-vdW-DF2 missed our pass mark (0.2 eV and 25%, with differences under 50% off and 85% right in sign). Trends between faces are barely tested. No measured case had a halogen, a precursor or a large ligand, or was on Mo or a compound.", "That check is of clean faces. Among spectators only two values were checked, water's binding among O on Ru and CO's barrier to burning among O on Rh (with 0.44 of a layer, against the measured 0.5), and the mean absolute error was 0.18 eV (20% of the mean size) in rev-vdW-DF2, 0.33 (37%) in r²SCAN+rVV10, 0.18 (21%) in optB88-vdW and 0.27 (30%) in RPBE. These are too few for a pass.", "A lower arrangement may exist. A fragment that is no step's reactant has seldom had such a start.", "Of 161 random states and tops on covered faces, a search twice as long from another seed found one lower by over 0.1 eV for 29 (18%), by 1.12 eV at most, and only a higher one for 25. It found one for 1 of the 2 that had none.", "In 14 random cases with no spin in the narrower cells, VASP's r²SCAN+rVV10 gave the saddles' heights over their two ends within 0.008 eV of this program's on average (1.0% of their mean size), and 0.04 eV at worst."], "search": "The learned potential PET-MAD relaxed 73 starts, and then 48 changes to the lowest. Another learned potential relaxed the lowest again. DFT relaxed 4 of the proposed structures.", "reaction": "N2H4(g) → N2H4*", "its_energy_eV": {"covered": {"rev-vdW-DF2": -2.28, "r²SCAN+rVV10": -2.4, "optB88-vdW": -2.32, "RPBE": -0.94, "range": "1.46 eV, 74% of their mean size (0.12 eV without RPBE)", "signs": "agree"}, "clean": {"rev-vdW-DF2": -1.74, "r²SCAN+rVV10": -1.91, "optB88-vdW": -1.68, "RPBE": -0.78}}, "rise_from_the_clean_face_eV": {"rev-vdW-DF2": -0.54, "r²SCAN+rVV10": -0.48, "optB88-vdW": -0.64, "RPBE": -0.16, "range": "0.48 eV, 105% of their mean size (0.16 eV without RPBE)", "signs": "agree"}, "in_rev-vdW-DF2": {"bonded": "N to 1 Ru (×2)", "bonded_on_the_clean_face": "N to 1 Ru (×2)", "bonds_to_the_slab_Å": {"N1–Ru(s)": [2.18], "N4–Ru(s)": [2.13]}, "own_bonds_Å": {"N1–H2": 1.03, "N1–H3": 1.04, "N1–N4": 1.46, "N4–H5": 1.03, "N4–H6": 1.03}, "bader_charge_e": 0.34, "bader_charges_e": {"N1": -0.71, "H2": 0.41, "H3": 0.47, "N4": -0.71, "H5": 0.43, "H6": 0.45}, "work_function_eV": {"the_layer_alone": 3.63, "with_it": 3.34}, "wavenumbers_cm-1": "206 240 308 379 488 670 706 911 1086 1095 1145 1338 1480 1541 3164 3206 3298 3343", "to_the_nearest_spectators_Å": ["H3–O(l) 1.93", "H2–O(l) 1.96", "H6–O(l) 2.19"], "structure_Å": "N1 0.00 0.00 1.94; H2 -0.54 -0.69 2.48; H3 0.95 0.18 2.31; N4 -0.76 1.25 1.91; H5 -1.69 1.11 2.34; H6 -0.22 2.01 2.35; Ru(s) 0.25 -0.65 -0.12; Ru(s) -1.06 1.65 -0.16; O(l) 2.56 -0.87 2.03; O(l) -2.40 -1.04 1.99; O(l) 0.03 4.14 1.93"}, "notes": ["Some of the clean face's values are from a cell of another width."], "run_times": ["a search for a fragment's layers with the learned potential PET-MAD (226 atoms): 8,138 s on 16 vCPUs (AMD EPYC).", "anneals by molecular dynamics, and relaxations with a learned potential, and not DFT (156 atoms): 108 s on one shared H100.", "relaxations with a learned potential, and not DFT, 2 runs (156 to 162 atoms): 3 s each on one shared H100.", "rev-vdW-DF2 relaxation of a slab in our DFT code, 8 runs (156 to 162 atoms): 301 to 1,237 s each on 16 vCPUs (AMD EPYC, Intel Xeon).", "a run of our DFT code that needed more memory (156 atoms): 382 s on 16 vCPUs (AMD EPYC).", "rev-vdW-DF2 single point on a slab in our DFT code, with a search for lower electronic states (156 atoms): 546 s on 32 vCPUs (AMD EPYC).", "a search for a fragment's poses with the learned potential PET-MAD (106 atoms): 143 s on 16 vCPUs (AMD EPYC).", "a search for a fragment's poses among spectators with the learned potential PET-MAD (162 atoms): 1,755 s on 16 vCPUs (Intel Xeon).", "rev-vdW-DF2 single point on a slab in our DFT code, with a search for lower electronic states, 3 runs (156 to 162 atoms): 96 to 1,074 s each on 16 vCPUs (AMD EPYC).", "r²SCAN+rVV10 single point on a slab in our DFT code, with a search for lower electronic states, 2 runs (156 to 162 atoms): 575 to 1,857 s each on 16 vCPUs (AMD EPYC, Intel Xeon).", "optB88-vdW single point on a slab in our DFT code, with a search for lower electronic states, 2 runs (156 to 162 atoms): 156 to 174 s each on 16 vCPUs (AMD EPYC).", "RPBE single point on a slab in our DFT code, with a search for lower electronic states, 2 runs (156 to 162 atoms): 143 to 207 s each on 16 vCPUs (AMD EPYC, Intel Xeon).", "rev-vdW-DF2 force constants of an adsorbate by finite differences in our DFT code (162 atoms): 1,977 s on 16 vCPUs (AMD EPYC)."]}